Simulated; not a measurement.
{"formula": "Sr3CeTi4O12", "space_group": "Pm", "property": "relaxed structure and formation energy", "method": {"name": "r²SCAN+U (U = 1 eV on Ce and 1.4 eV on Ti)", "program": "dft", "known_error": "On oxides and halides of Ce and uranium in our tests, it missed measured formation enthalpies by 0.04 eV per atom on average."}, "notes": ["A learned potential took the relaxation's first steps, and DFT finished it. No distortion of lower symmetry was looked for, except any that an order of spins or orbitals brings, so the crystal may be unstable against one.", "The hull is built from a list of measured and predicted phases of these elements, in the same method. Most of those were relaxed by a learned potential and then loosely by DFT, which in a few left the potential's cell as it was.", "The energies of the metals with a U, and of O₂, F₂ and Cl₂, each have a shift that is fitted to measured formation enthalpies.", "The states at the Fermi level are averaged over about 0.1 eV.", "A label such as Sr1 counts that element's sites, in the structure's order.", "The formation energy is relative to fcc Sr (ferromagnetic in r²SCAN, unlike the real metal; the moments lower that metal by about 8 meV per Sr atom), Ce's fitted energy, Ti's fitted energy and O₂'s fitted energy.", "Our list of phases has no other structure of this formula, so none was compared.", "r²SCAN+U can choose the wrong magnetic order, or give one to a crystal that really has none."], "caution": "Some of these results are doubtful; see the notes after them.", "values": {"formation_energy_eV_per_atom": -3.489, "energy_above_hull_meV_per_atom": 0, "band_gap_eV": 0.0, "states_at_fermi_level_per_eV_per_atom": 0.15, "unenhanced_sommerfeld_coefficient_mJ_per_K2_per_mol_of_atoms": 0.36, "density_g_per_cm3": 5.45, "volume_Å3_per_atom": 11.98, "magnetic_order": "ferrimagnetic", "kind_of_order_is_decided_in_this_method": true, "net_moment_μB_per_formula_unit": 0.0, "dimensions_of_bonding": 3, "is_polar": true, "nearest_neighbours_Å": {"Ti–O": 1.96, "Ce–O": 2.47, "Sr–O": 2.57}, "neighbours": {"Sr1 and Sr2": "12 O at 2.57 to 3.09 Å [SrO₁₂ cuboctahedron]", "Sr3": "12 O at 2.58 to 2.99 Å [SrO₁₂ cuboctahedron]", "Ce": "12 O at 2.47 to 3.08 Å [CeO₁₂ cuboctahedron]", "Ti1 and Ti2": "6 O at 1.96 to 1.98 Å [TiO₆ octahedron]", "O1 and O2": "2 Ti at 1.96 Å (165° apart) and 4 Sr at 2.57 to 2.99 Å", "O3": "2 Ti at 1.98 Å (162° apart), 2 Ce at 2.47 and 3.08 Å and 2 Sr at 2.68 and 2.89 Å", "O4": "2 Ti at 1.97 Å (164° apart), 2 Ce at 2.54 and 3.01 Å and 2 Sr at 2.58 and 2.99 Å", "O5": "2 Ti at 1.96 Å (167° apart), 3 Sr (1 at 2.59, 1 at 2.64 and 1 at 2.99 Å) and 1 Ce at 2.85 Å", "O6 and O7": "2 Ti at 1.97 to 1.98 Å (173 to 177° apart), 3 Sr at 2.66 to 2.87 Å and 1 Ce at 2.68 to 2.82 Å", "O8": "2 Ti at 1.98 Å (161° apart), 1 Ce at 2.52 Å and 3 Sr (1 at 2.63, 1 at 2.92 and 1 at 3.09 Å)"}, "shortest_distances_of_other_pairs_Å": {"Ce–Ti": 3.35, "Sr–Ti": 3.36, "Ti–Ti": 3.88, "Sr–Ce": 3.89, "Sr–Sr": 3.89}, "lowest_mixture_of_other_formulas": [{"formula": "Sr4CeTi5O15", "space_group": "C2/m", "share_of_atoms": 0.938, "formation_energy_eV_per_atom": -3.48, "structure_is_by_analogy": true}, {"formula": "CeTiO3", "space_group": "Pnma", "share_of_atoms": 0.062, "formation_energy_eV_per_atom": -3.563, "structure_is_from": "OQMD"}], "energy_above_that_mixture_meV_per_atom": -4}, "structure": {"cell": {"a": 5.538, "b": 7.794, "c": 5.551, "beta": 89.47}, "sites": [["Sr", "1a", 0, 0, 0], ["Sr", "1a", 0.4993, 0, 0.4951], ["Sr", "1b", 0.5072, 0.5, 0.5024], ["Ce", "1b", 0.0129, 0.5, 0.0038], ["Ti", "2c", 0.0039, 0.2491, 0.4997], ["Ti", "2c", 0.5036, 0.2493, 0.0012], ["O", "1a", -0.0195, 0, 0.5384], ["O", "1a", 0.5266, 0, 0.9598], ["O", "1b", 0.0262, 0.5, 0.4489], ["O", "1b", 0.4704, 0.5, 0.0397], ["O", "2c", 0.2455, 0.222, 0.2424], ["O", "2c", 0.2568, 0.2648, 0.7469], ["O", "2c", 0.7483, 0.2461, 0.2555], ["O", "2c", 0.767, 0.2895, 0.7637]], "relaxed_in": "r²SCAN+U (U = 1 eV on Ce and 1.4 eV on Ti)", "before_relaxation": {"source": "a guess, made by putting other elements into another crystal's structure, and relaxing or resizing it with learned potentials", "space_group": "Pm", "cell": {"a": 5.536, "b": 7.826, "c": 5.544, "beta": 90.12}, "sites": [["Sr", "1a", 0, 0, 0], ["Sr", "1a", 0.4983, 0, 0.4956], ["Sr", "1b", 0.515, 0.5, 0.5013], ["Ce", "1b", 0.0237, 0.5, 0.002], ["Ti", "2c", 0.0065, 0.2495, 0.499], ["Ti", "2c", 0.5075, 0.2496, 0.0007], ["O", "1a", 0.0038, 0, 0.5341], ["O", "1a", 0.5128, 0, 0.9623], ["O", "1b", 0.0091, 0.5, 0.4504], ["O", "1b", 0.4935, 0.5, 0.0361], ["O", "2c", 0.2393, 0.2341, 0.2325], ["O", "2c", 0.268, 0.2718, 0.7375], ["O", "2c", 0.7409, 0.2365, 0.265], ["O", "2c", 0.7781, 0.2795, 0.7708]]}}, "notes_on_the_results": {"notes": ["Through its 12 O, Sr1 shares faces with 4 Sr, 2 Ce and 8 Ti, and corners with 12 Sr. Through its 12 O, Sr2 shares faces with 6 Sr and 8 Ti, and corners with 4 Sr and 8 Ce. Through its 12 O, Sr3 shares faces with 2 Sr, 4 Ce and 8 Ti, and corners with 12 Sr. Through its 12 O, Ce shares faces with 6 Sr and 8 Ti, and corners with 8 Sr and 4 Ce. Through its 6 O, each Ti shares faces with 6 Sr and 2 Ce, and corners with 6 Ti (Ti–O–Ti 161 to 177°).", "Occupations of the f and d shells' natural orbitals, out of 1 for each spin, with U = 1 eV on Ce and 1.4 eV on Ti: Ce, majority 0.98, 0.02 × 3, 0.01 × 3 and minority 0.02 × 3, 0.01 × 4; Ti1, majority 0.28, 0.27 × 2, 0.25, 0.22 and minority 0.27 × 2, 0.15 × 3; Ti2, majority 0.28, 0.27 × 2, 0.25, 0.21 and minority 0.27 × 2, 0.15 × 3.", "The electrons with a U may settle in several states, and this is the lowest that a search found in this cell. An order of f orbitals can distort a crystal far more here than it really does. The moment on Ce is the spin alone, without the orbital moment, which opposes the spin and is usually larger.", "Its Fermi level lies about 0.5 eV above a gap of about 0.9 eV, with 1 electron between them for every 20 atoms.", "The crystal comes out as a metal with its U, which suits insulators: a U favours moments, and an order of charges or orbitals that would open a gap can be missed."]}, "run_times": {"relaxation_and_ground_state": ["The learned potential PET-MAD, first guess at the structure, which DFT may not use (20 atoms): 11 s on 4 vCPUs (Intel Xeon).", "r²SCAN+U single point, 5 runs (20 atoms): from 39 s (24 k-points, spin-polarised, light settings) to 3.5 min (36 k-points, spin-polarised) on 4 vCPUs (Intel Xeon), summing to 8.6 min.", "r²SCAN+U single point, 41 runs (spin-polarised, light settings): from 24 s (20 atoms, 108 k-points) to 6.0 min (40 atoms, 60 k-points) on 16 vCPUs, summing to 71 min.", "r²SCAN+U search for the lowest filling of the orbitals, 2 runs (20 atoms, 12 k-points, spin-polarised, light settings): 40 s to 2.7 min each on 4 vCPUs (Intel Xeon).", "r²SCAN+U relaxation, 3 runs (20 atoms, spin-polarised): from 10 min (392 k-points, 2 steps) to 27 min (392 k-points, 9 steps) on 16 vCPUs (Intel Xeon), summing to 50 min.", "r²SCAN+U single point with band energies, 2 runs (20 atoms, 392 k-points, spin-polarised): 5.4 min (bands at 67 k-points) and 6.9 min (bands at 280 k-points) on 16 vCPUs (Intel Xeon).", "Together these used 36 vCPU-hours."]}}